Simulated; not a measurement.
{"formula": "EuRh2Si2", "space_group": "I4/mmm", "property": "relaxed structure and formation energy", "method": {"name": "r²SCAN", "program": "dft", "known_error": "On alloys and other crystals with few anions or none in our tests, it missed measured formation enthalpies by 0.05 eV per atom and volumes by 1.5% on average. Its competing phases and elements may have used one too. Put on one zero, their energies agreed within 0.13 meV per atom in nine of ten, but about one magnetic run in fifty ended in another state."}, "notes": ["A learned potential took the relaxation's first steps, and DFT finished it. No distortion of lower symmetry was looked for, except any that an order of spins or orbitals brings, so the crystal may be unstable against one.", "The hull is built from a list of measured and predicted phases of these elements, in the same method. Most of those were relaxed by a learned potential and then loosely by DFT, which in a few left the potential's cell as it was.", "In our tests the cohesive energies of 22 transition metals missed by 0.4 eV per atom on average, and a compound carries its elements' errors in proportion.", "The states at the Fermi level are averaged over about 0.1 eV.", "The formation energy is relative to distorted bcc Eu (antiferromagnetic in r²SCAN), fcc Rh and diamond Si.", "r²SCAN puts Eu's filled 4f levels too high, which narrows the gap of a compound of divalent Eu or closes it, and its volume can be 5% too small. It also binds trivalent Eu too weakly, by about 0.6 eV for each Eu atom beyond its usual error, in our test against measurement.", "r²SCAN can choose the wrong magnetic order in a metal."], "caution": "Some of these results are doubtful; see the notes after them.", "values": {"formation_energy_eV_per_atom": -1.066, "energy_above_hull_meV_per_atom": 0, "cohesive_energy_eV_per_atom": 5.55, "band_gap_eV": 0.0, "states_at_fermi_level_per_eV_per_atom": 0.53, "unenhanced_sommerfeld_coefficient_mJ_per_K2_per_mol_of_atoms": 1.24, "density_g_per_cm3": 8.05, "volume_Å3_per_atom": 17.07, "magnetic_order": "antiferromagnetic", "kind_of_order_is_decided_in_this_method": false, "net_moment_μB_per_formula_unit": 0.0, "dimensions_of_bonding": 3, "is_polar": false, "nearest_neighbours_Å": {"Rh–Si": 2.39, "Eu–Si": 3.18}, "neighbours": {"Eu": "8 Si at 3.18 Å and 8 Rh at 3.27 Å [2 more Si at 3.78 Å]", "Rh": "4 Si at 2.39 Å, 4 Rh at 2.89 Å and 4 Eu at 3.27 Å", "Si": "4 Rh at 2.39 Å, 1 Si at 2.63 Å and 4 Eu at 3.18 Å [1 more Eu at 3.78 Å]"}, "lowest_mixture_of_other_formulas": [{"formula": "EuRh3Si2", "space_group": "Imma", "share_of_atoms": 0.6, "formation_energy_eV_per_atom": -1.019, "structure_is_by_analogy": true}, {"formula": "EuRhSi2", "space_group": "Cmcm", "share_of_atoms": 0.4, "formation_energy_eV_per_atom": -0.886, "structure_is_by_analogy": true}], "energy_above_that_mixture_meV_per_atom": -100}, "measured": ["The measured magnetic order of its Eu atoms is antiferromagnetic, incommensurate, with k = (0, 0, 0.79), at low temperature (quoted by Güttler et al., Nature Communications, 2019).", "The measured Néel temperature of its Eu atoms is 24.5 K, by magnetic susceptibility, on a single crystal (Seiro and Geibel, arXiv:1311.0485, 2013).", "The measured direction of the moments of its Eu atoms is in the basal plane, at 2 K, from magnetisation curves, on a single crystal (Seiro and Geibel, arXiv:1311.0485, 2013).", "The measured Weiss temperature is 15.3 K, along c, from a Curie–Weiss fit to susceptibility, on a single crystal (Seiro and Geibel, arXiv:1311.0485, 2013).", "The measured Weiss temperature is 24 K, in the basal plane, for a field along a, from a Curie–Weiss fit to susceptibility, on a single crystal (Seiro and Geibel, arXiv:1311.0485, 2013).", "The measured effective moment of the f ion is 8.2 μB, fitted above about 35 K, from a Curie–Weiss fit to susceptibility, on a single crystal (Seiro and Geibel, arXiv:1311.0485, 2013).", "A real order can be non-collinear, or repeat over a longer distance than any of the few arrangements that are calculated.", "Measured: saturation moment per atom 1.4 μB (tetragonal, single crystal, in a saturating field, SQUID magnetisation)."], "structure": {"cell": {"a": 4.091, "c": 10.196}, "sites": [["Eu", "2a", 0, 0, 0], ["Rh", "4d", 0, 0.5, 0.25], ["Si", "4e", 0, 0, 0.3712]], "relaxed_in": "r²SCAN", "before_relaxation": {"source": "a calculated one from the Materials Project", "space_group": "I4/mmm", "cell": {"a": 4.097, "c": 10.237}, "sites": [["Eu", "2a", 0, 0, 0], ["Rh", "4d", 0, 0.5, 0.25], ["Si", "4e", 0, 0, 0.3702]]}}, "notes_on_the_results": {"notes": ["Learned potentials relaxed some other structures of this formula and put them higher, and DFT didn't calculate them. The nearest is in space group P2_1/c, and is estimated to lie about 90 meV per atom higher.", "The relaxed crystal is itself among the listed phases, one from the Materials Project, and the Materials Project or the COD lists a sample in its space group.", "The magnetic order is undecided, since the lowest states are too close to rank with confidence."]}, "run_times": {"relaxation_and_ground_state": ["r²SCAN single point, 7 runs (spin-polarised): from 4 s (5 atoms, 128 k-points) to 18 s (5 atoms, 1,152 k-points) on 4 vCPUs (AMD EPYC), summing to 77 s.", "r²SCAN single point, 2 runs (10 atoms, spin-polarised): 9 s (288 k-points, light settings) and 17 s (576 k-points) on 16 vCPUs (AMD EPYC).", "r²SCAN relaxation (5 atoms, 512 k-points, spin-polarised, 5 steps): 15 s on 4 vCPUs (AMD EPYC).", "r²SCAN relaxation (10 atoms, 576 k-points, spin-polarised, 5 steps): 23 s on 16 vCPUs (AMD EPYC).", "r²SCAN single point with band energies (10 atoms, 576 k-points, bands at 254 k-points, spin-polarised): 28 s on 16 vCPUs (AMD EPYC).", "Together these used 27 vCPU-minutes."]}}